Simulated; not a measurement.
{"formula": "Gd3S4", "space_group": "I-43d", "property": "band gap", "method": {"name": "HSE06, without phonons or spin–orbit coupling", "program": "dft", "known_error": "In our tests HSE06 left no gap in two magnets that are measured to have one of about 1 eV or more."}, "notes": ["The calculation keeps the crystal's symmetry, so it could miss a gap that needs orbitals or charges to order, or atoms to pair.", "The remaining notes are on the crystal's structure and ground state.", "A real form can lie above another if it is made at high pressure or temperature. DFT can also misrank two forms, as r²SCAN puts rutile above anatase, and hcp Co above bcc.", "r²SCAN can choose the wrong magnetic order in a metal."], "caution": "The crystal's structure or ground state is in some doubt; see the notes after the results.", "values": {"band_gap_eV": 0.0}, "structure": {"cell": {"a": 8.402}, "sites": [["Gd", "12a", 0.375, 0, 0.25], ["S", "16c", 0.0717, 0.0717, 0.0717]], "relaxed_in": "r²SCAN", "starting_structure": "a calculated one from the Materials Project"}, "ground_state": {"method": "r²SCAN", "program": "dft", "energy_above_hull_meV_per_atom": 55, "band_gap_eV": 0.0, "magnetic_order": "antiferromagnetic", "kind_of_order_is_decided_in_this_method": false}, "notes_on_the_results": {"notes": ["The remaining notes are on the crystal's structure and ground state.", "Another structure of this formula, one built by analogy with a form of Lu₃S₄, in space group I4/mmm, lies 13 meV per atom below the crystal.", "The magnetic order is undecided, since the lowest states are too close to rank with confidence."]}, "run_times": {"this_property": ["HSE06 single point with band energies, 2 runs (28 atoms, 18 k-points, bands at 12 k-points, spin-polarised): 27 to 32 min each on 32 vCPUs (AMD EPYC).", "PBEsol+U single point, 2 runs (28 atoms, 4 k-points, spin-polarised): 18 to 21 s each on 4 vCPUs (AMD EPYC).", "PBEsol+U search for the lowest filling of the orbitals (28 atoms, 4 k-points, spin-polarised, light settings): 45 s on 4 vCPUs (AMD EPYC).", "Together these used 32 vCPU-hours."]}}